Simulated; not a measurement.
{"formula": "Sc2SiS", "space_group": "R-3m", "property": "lattice thermal conductivity", "of": {"temperature_K": 300}, "method": {"name": "the phonons' Boltzmann equation with three-phonon, four-phonon and isotope scattering but none by electrons, and wave-like tunnelling between branches, on forces from r²SCAN", "program": "The DFT code, phono3py 4.13 and FourPhonon 1.3, with our own scripts for the force constants", "known_error": "In our test on six metals, against the lattice's part in published calculations that have the electrons' scattering, three came within 15% and three were about 2 to 4 times too high, and four carbides and nitrides that we checked for their high values were 4 to 9 times too high."}, "notes": ["The conductivity is a mean over directions, for the perfect lattice as it is at 0 K, whether or not that survives to this temperature.", "The force constants were fitted to the forces in 108 randomly displaced supercells, without the long-range forces of Born charges, which need a gap.", "In r²SCAN the crystal has no gap, or one of under 0.1 eV. Heat that electrons carry, which is most of a good metal's, is left out, and so is their scattering of phonons. In our test, InAs, InSb and black phosphorus, whose calculated gaps are under 0.1 eV, came within 13% of their measured conductivities. Cu, TiC and θ-TaN came within 15% of the lattice's part in published calculations that have that scattering, but W was 4 times as high. Al was about 2 to 3.5 times as high as published even without it. TiN, HfN, TaC and NbC, which were checked for their high values, were 4 to 9 times as high as published lattice parts.", "The strongest bonds set the cubic forces' share, which says little of a loosely held atom.", "The carriers' medians are weighted by the heat that each mode carries, and that of the free path needn't be the product of the other two. These medians follow whichever modes still carry the heat, so more scattering can raise them.", "Branches are counted from the lowest at each wavevector.", "The phonons' mesh has 3,969 wavevectors, and a listed mode's share of the heat is that of all its equivalent wavevectors together. The modes nearest Γ also stand for the longer waves that the mesh misses, so their shares, and those of the lowest frequencies, depend on the mesh.", "Tunnelling between branches is in the conductivity, and is left out of the shares of the heat and of the medians.", "The grains' walls are taken to scatter every phonon. The values by axis within one grain include tunnelling.", "The crystal is taken as perfectly ordered, and any mixing of its elements on one kind of site, as in a solid solution, would usually lower the conductivity, and greatly if their masses differ widely.", "The heat capacity and the diffusivity too are the vibrations' alone.", "The supercells' electrons are smeared by 0.2 eV, which weakens any anomaly that comes from the Fermi surface.", "Wavevectors q are in the reciprocal axes of the conventional cell."], "structure": {"cell": {"a": 3.747, "c": 18.954}, "sites": [["Sc", "6c", 0, 0, 0.2502], ["Si", "3a", 0, 0, 0], ["S", "3b", 0, 0, 0.5]], "relaxed_in": "r²SCAN", "starting_structure": "a guess, made by putting other elements into a known structure and scaling its cell"}, "values": {"conductivity_W_per_m_K": 15, "conductivity_by_axis_W_per_m_K": {"a": 15, "b": 15, "c": 16}, "isotopically_pure_conductivity_W_per_m_K": 16, "conductivity_in_100_nm_grains_W_per_m_K": 12, "conductivity_by_axis_within_one_100_nm_grain_W_per_m_K": {"a": 12, "b": 12, "c": 11}, "frequency_below_which_heat_is_carried_in_100_nm_grains_cm-1": {"50%": 144, "90%": 222}, "percent_of_heat_by_the_lowest_three_branches_in_100_nm_grains": 58, "lattice_thermal_diffusivity_mm2_per_s": 8.0, "isochoric_heat_capacity_MJ_per_m3_K": 1.93, "heat_carriers": {"median_free_path_nm": 25, "median_speed_km_per_s": 3.2, "median_lifetime_ps": 7.0, "percent_of_heat_capacity_that_carries_half_the_heat": 7.2}, "frequency_below_which_heat_is_carried_cm-1": {"50%": 133, "90%": 217}, "percent_of_heat_by_frequency_cm-1": {"0 to 25": 1, "25 to 50": 9, "50 to 75": 12, "75 to 100": 12, "100 to 125": 12, "125 to 150": 12, "150 to 175": 12, "175 to 200": 13, "200 to 225": 10, "225 to 250": 3, "over 250": 4}, "percent_of_heat_by_branch": {"1": 24, "2": 19, "3": 20, "4": 12, "5": 13, "6": 8, "7 to 12": 4}, "modes_that_carry_the_most_heat": [{"branch": 3, "at": "q = (0, 0, 1/3)", "equivalent_wavevectors": 2, "frequency_cm-1": 40, "speed_km_per_s": 6.7, "lifetime_ps": 70, "percent_of_heat": 1.4}, {"branch": 1, "at": "q = (0, 1/21, 1/3)", "equivalent_wavevectors": 6, "frequency_cm-1": 26, "speed_km_per_s": 3.4, "lifetime_ps": 89, "percent_of_heat": 1.0}, {"branch": 3, "at": "q = (0, 1/21, 1/3)", "equivalent_wavevectors": 6, "frequency_cm-1": 53, "speed_km_per_s": 6.8, "lifetime_ps": 17, "percent_of_heat": 0.8}, {"branch": 2, "at": "q = (1/21, 0, 1/3)", "equivalent_wavevectors": 6, "frequency_cm-1": 28, "speed_km_per_s": 3.9, "lifetime_ps": 50, "percent_of_heat": 0.7}, {"branch": 3, "at": "q = (1/21, 0, 0)", "equivalent_wavevectors": 6, "frequency_cm-1": 31, "speed_km_per_s": 6.9, "lifetime_ps": 16, "percent_of_heat": 0.7}, {"branch": 2, "at": "q = (1/21, 0, 0)", "equivalent_wavevectors": 6, "frequency_cm-1": 22, "speed_km_per_s": 5.2, "lifetime_ps": 27, "percent_of_heat": 0.7}, {"branch": 1, "at": "q = (1/21, 1/21, 2/3)", "equivalent_wavevectors": 12, "frequency_cm-1": 49, "speed_km_per_s": 3.4, "lifetime_ps": 44, "percent_of_heat": 0.7}, {"branch": 3, "at": "q = (1/21, 1/21, 1/3)", "equivalent_wavevectors": 12, "frequency_cm-1": 74, "speed_km_per_s": 7.1, "lifetime_ps": 7.5, "percent_of_heat": 0.6}], "heat_capacity_weighted_anharmonic_linewidth_percent_of_frequency": 0.67, "cubic_forces_at_classical_thermal_displacements_percent_of_harmonic": 16, "four_phonon_percent_of_heat_carrying_phonons_scattering": 9, "tunnelling_percent_of_conductivity": 1}, "ground_state": {"method": "r²SCAN", "program": "dft", "energy_above_hull_meV_per_atom": 81, "magnetic_order": "none"}, "notes_on_the_results": {"notes": ["The conductivity would be 12% higher without four-phonon scattering, and 7% lower in the relaxation-time approximation.", "Our own correction for the longest sound waves, which phono3py's mesh samples poorly, gives 3% of the conductivity.", "By the fitted force constants, the lowest optical mode at Γ is 187 cm⁻¹, moving the atoms mostly perpendicular to c, with 100% of its kinetic energy on Sc; and the lowest mode of the waves that double the cell, at q = (0, 0, 3/2), is 107 cm⁻¹, moving the atoms mostly perpendicular to c, with 75% of its kinetic energy on Sc and 25% on Si. A mode can be low because its atoms are heavy, so these shares needn't show which atom is held most loosely.", "A separate calculation of its harmonic spectrum, by frozen waves, found no imaginary mode at its own wavevectors.", "The remaining notes are on the crystal's structure and ground state.", "Another structure of this formula, one from Alexandria in space group Cmcm, lies 80 meV per atom below the crystal."]}, "run_times": {"this_property": ["Drawing of randomly displaced supercells: 1 s on 4 vCPUs (Intel Xeon).", "r²SCAN single point, 110 runs: from 7 s (16 atoms, 4×4×4 k-mesh) to 38 s (32 atoms, 90 k-points) on 16 vCPUs (AMD EPYC), summing to 26 min.", "r²SCAN single point, 2 runs (16 atoms, 49 k-points): 17 to 19 s each on 4 vCPUs (AMD EPYC).", "phono3py and FourPhonon, phonon Boltzmann transport with three-phonon scattering and randomly sampled four-phonon processes, after a fit of force constants to given forces (4 atoms, 3,969 three-phonon q-points): 3.2 min on 16 vCPUs (AMD EPYC).", "Together these used 7.7 vCPU-hours."]}}